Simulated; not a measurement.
{"formula": "CuFeS2", "space_group": "I-42d", "property": "the optical frequencies, with the atoms that move in each", "method": {"name": "lattice dynamics at Γ, starting from the crystal as relaxed in AM05", "program": "VASP 6.6.1", "run_in": "AM05", "as_run": ["VASP calculated the vibrations at Γ from displacements in AM05, for the relaxed crystal, in its magnetic order."], "in_general": "The harmonic frequencies at the zone centre of the primitive cell are calculated in the ground state's own method and magnetic order, for a metal or an insulator. They leave out the longitudinal shift, anharmonicity and the rest of the zone, so they can't show that a crystal is stable. Against 15 or more crystals' measurements, r²SCAN's and HSE06's highest frequency was typically 2 or 3% off, more if soft. Our DFT code gives the force constants, or VASP the forces on displaced atoms, from which our own scripts take them. The scripts impose the crystal's symmetry and the acoustic sum rule, and find the modes.", "caveats": ["The ground state's runs didn't search the filling of the open d or f shell, so a state of lower energy, perhaps with a gap, may have been missed."]}, "notes": ["VASP calculated the vibrations at Γ from displacements in AM05, for the relaxed crystal, in its magnetic order."], "structure": {"cell": {"a": 5.165, "c": 10.18}, "sites": [["Cu", "4a", 0, 0, 0], ["Fe", "4b", 0, 0, 0.5], ["S", "8d", 0.2612, 0.25, 0.125]], "relaxed_in": "AM05", "starting_structure": "a measured one from the Crystallography Open Database"}, "values": {"lowest_optical_vibration_at_Γ_in_cm⁻¹": 78, "highest_vibration_at_Γ_without_the_longitudinal_shift_in_cm⁻¹": 384}, "notes_on_the_results": {"notes": ["Optical vibrations at Γ in cm⁻¹, each with the element that has the largest share of its kinetic energy: 78 (×2, 70% Cu), 78 (52% Cu), 82 (42% Cu), 96 (×2, 52% Fe), 190 (×2, 50% Cu), 193 (46% Cu), 273 (74% S), 277 (×2, 75% S), 290 (100% S), 291 (100% S), 323 (×2, 61% S), 330 (100% S), 338 (68% S), 371 (×2, 66% S), 384 (69% S).", "Each element's frequency in cm⁻¹, if one of its atoms moved in every primitive cell, all in step, with the other atoms held, as a root mean square over sites and directions: Cu 149, Fe 228 and S 283. The root mean square of all the frequencies at Γ, with the three acoustic ones as zero, is 242 cm⁻¹."]}, "run_times": {"this_calculation": ["VASP, AM05 forces in one displaced cell for Γ phonons, 7 runs (8 atoms, 800 k-points, spin-polarised): 7.4 to 25 min each on 16 vCPUs, summing to 2.1 h."]}}